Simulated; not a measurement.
{"formula": "CuAlTe2", "space_group": "I-42d", "property": "the band gap in the modified Becke–Johnson potential, a semilocal stand-in for a hybrid", "method": {"name": "the mBJ potential, starting from the crystal as relaxed in r²SCAN+rVV10", "program": "VASP 6.6.1", "run_in": "mBJ", "in_general": "Tran and Blaha's potential (2009) is made for gaps. It is self-consistent on the ground state's structure and magnetic order, without spin–orbit coupling. In our tests against measured gaps, it erred by 0.2 eV without bias for 29 common s–p semiconductors, where r²SCAN was 0.55 too low. mBJ averaged 0.7 too low for wide-gap insulators, 0.4 for empty d shells and 1.3 for copper(I). Open d shells can be far off. VASP gives the potential and its levels, and our own scripts find the band edges.", "caveats": ["The authors of mBJ fitted its two parameters to the measured band gaps of 23 solids, and this crystal may have been among them."]}, "structure": {"cell": {"a": 6.014, "c": 11.955}, "sites": [["Cu", "4a", 0, 0, 0], ["Al", "4b", 0, 0, 0.5], ["Te", "8d", 0.2408, 0.25, 0.125]], "relaxed_in": "r²SCAN+rVV10", "starting_structure": "a calculated one from the Materials Project"}, "values": {"band_gap_in_mBJ_in_eV": 1.93, "excess_of_the_least_direct_gap_over_the_band_gap_in_mBJ_in_eV": 0.06}, "notes_on_the_results": {"notes": ["Band gap in mBJ, by VASP, on the structure that r²SCAN+rVV10 gave: 1.93 eV, indirect, from Γ to a point near k = (0.14, 0, 1). The least direct gap is 1.98 eV, at Γ. Here k is in the reciprocal axes of the conventional cell.", "The potential's strength c, which follows from the cell's mean of |∇ρ|/ρ, is 1.21. Becke and Johnson's own potential has c = 1.", "Band gap in r²SCAN+rVV10 itself, by our DFT code in the ground state: 1.70 eV, direct, at Γ."]}, "run_times": {"this_calculation": ["VASP, mBJ ground state and band-edge search (8 atoms, 75 k-points): 1.9 min on 16 vCPUs (AMD EPYC)."]}}